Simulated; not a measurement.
{"formula": "Cd2(SO4)(OH)2", "space_group": "C2/c", "property": "orbital make-up of the electronic states", "method": {"name": "r²SCAN, with Löwdin's projections of the states", "program": "our DFT code", "known_error": "In our tests on 61 crystals, our DFT code and VASP agreed within 0.05 eV on a centre and 1 point on a share nine times in ten, but another choice of orbitals often changes a share by 10 to 60% of itself, and typically moves a centre by 0.1 eV, or by 0.3 for an early metal's d and 0.7 for a metal's p."}, "notes": ["Our DFT code projects the states on free atoms' orbitals, made orthogonal by Löwdin's method, and our own script averages over energy, so counts and shares are approximate.", "A shell's centre is the mean energy of the middle 80% of its filled states, over all its element's atoms, and its marks are the means around their 10% and 90% points. Its count includes its share of the bonds, so a formally empty shell has one too.", "What a shell has below the lowest energy that is counted, as in the 2s bands of N, O and F, is left out, so its count can be short.", "In our tests against measurement (in arXiv:1505.05245 and arXiv:2007.11150), r²SCAN put the d states of Zn and Cd 1.6 to 3.2 eV too high.", "Energies are from the valence-band top, and states are counted down to −12 eV, or −17 for Cd 4d. A shell may have gaps between its marks, so its centre is a mean and needn't be a level. Weight in a distant band can pull a mark far out, and the centre too.", "The shares of the highest filled and the lowest empty state are means over any states that are degenerate with them. Those within 0.3 eV can differ, since a flatter band nearby can outweigh that state.", "The remaining notes are on the crystal's structure and ground state.", "The gap in r²SCAN is typically 20 to 30% too narrow, by our tests."], "caution": "Some of these results are doubtful; see the notes after them.", "values": {"filled_shells": {"Cd 4d": {"electrons_per_atom": 9.9, "centre_eV": -5.93, "lower_mark_eV": -6.9, "upper_mark_eV": -4.1}, "H 1s": {"electrons_per_atom": 0.3, "centre_eV": -5.51, "lower_mark_eV": -7.3, "upper_mark_eV": -3.4}, "S 3p": {"electrons_per_atom": 1.2, "centre_eV": -6.24, "lower_mark_eV": -7.3, "upper_mark_eV": -3.5}, "O 2p": {"electrons_per_atom": 5.0, "centre_eV": -2.92, "lower_mark_eV": -6.9, "upper_mark_eV": -0.5}}, "shares_within_0.3_eV_of_the_valence_band_top_percent": {"O 2p": 88, "Cd 4d": 10, "the rest": 2}, "shares_within_0.3_eV_of_the_conduction_band_bottom_percent": {"H 1s": 7, "O 2p": 3, "the rest": 90}, "shares_of_the_highest_filled_state_percent": {"O 2p": 87, "Cd 4d": 11, "the rest": 2}, "shares_of_the_lowest_empty_state_percent": {"H 1s": 7, "O 2p": 1, "the rest": 92}}, "structure": {"cell": {"a": 11.602, "b": 7.753, "c": 6.485, "beta": 116.74}, "sites": [["Cd", "8f", 0.2487, 0.0974, 0.1866], ["H", "8f", 0.0904, 0.1398, 0.6931], ["S", "4e", 0, 0.3132, 0.25], ["O", "8f", 0.0417, 0.2056, 0.108], ["O", "8f", 0.1093, 0.4248, 0.4058], ["O", "8f", 0.1816, 0.1335, 0.7995]], "relaxed_in": "r²SCAN", "starting_structure": "a calculated one from the Materials Project"}, "ground_state": {"method": "r²SCAN", "program": "our DFT code", "energy_above_hull_meV_per_atom": 0, "magnetic_order": "none"}, "notes_on_the_results": {"notes": ["The rest of the states lies in shells that aren't named, such as most elements' outer s, or in no orbital, as between the atoms. At the conduction-band bottom it is so large that the named shells are a poor description. Most metals' empty p shells aren't projected on, so their neighbours' counts and shares take in part of that weight."]}, "run_times": {"this_property": ["Our DFT code, r²SCAN single point with density of states (22 atoms, 80 k-points, 810-point k-mesh for the density of states): 45 s on 16 vCPUs (AMD EPYC)."]}}